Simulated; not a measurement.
{"formula": "K3CdCr2Cl9", "space_group": "P-3m1", "property": "magnetic ground state among collinear orders", "method": {"name": "r²SCAN+U+rVV10 (U = 1 eV on Cr)", "program": "dft", "known_error": "On oxides and halides with a U in our tests, it told rightly whether a magnet has a net moment or is an antiferromagnet in 158 of 184, missed measured ordered moments by 0.3 μB on average, and gave an order to 10 of 11 that really have none. Its competing phases and elements may have used any of our builds. Put on one zero, their energies agreed within 0.13 meV per atom in nine of ten, but about one magnetic run in fifty ended in another state."}, "notes": ["The moments are spins alone, and a site's is that within a sphere whose radius is about 0.4 of its atom's shortest bond.", "The polarisation is averaged over about 0.1 eV."], "caution": "Some of these results are doubtful; see the notes after them.", "values": {"magnetic_order": "ferromagnetic", "kind_of_order_is_decided_in_this_method": true, "net_moment_μB_per_formula_unit": 8.0, "magnetisation_T": 0.25, "site_moments_μB": {"Cr": 3.52}, "spin_polarisation_at_fermi_level_percent": 100, "whole_band_gap_of_the_insulating_spin_eV": 4.82, "list_of_orders": [{"order": "parallel spins", "energy_meV_per_magnetic_atom": 0}, {"order": "spins opposed in none of the Cr–Cr pairs at 4.92 Å and all at 7.19 Å", "energy_meV_per_magnetic_atom": 18.6}, {"order": "spins opposed in 1/6 of the Cr–Cr pairs at 4.92 Å and 1/3 at 7.19 Å", "energy_meV_per_magnetic_atom": 37}, {"order": "spins opposed in 1/3 of the Cr–Cr pairs at 4.92 Å and 1/3 at 7.19 Å", "energy_meV_per_magnetic_atom": 68}, {"order": "spins opposed in all of the Cr–Cr pairs at 4.92 Å and none at 7.19 Å", "energy_meV_per_magnetic_atom": 259}]}, "structure": {"cell": {"a": 7.065, "c": 8.664}, "sites": [["K", "1a", 0, 0, 0], ["K", "2d", "1/3", "2/3", 0.3343], ["Cd", "1b", 0, 0, 0.5], ["Cr", "2d", "1/3", "2/3", 0.8416], ["Cl", "3e", 0.5, 0, 0], ["Cl", "6i", 0.1707, 0.8293, 0.6747]], "relaxed_in": "r²SCAN+U+rVV10 (U = 1 eV on Cr)", "starting_structure": "a calculated one from the Alexandria database"}, "ground_state": {"method": "r²SCAN+U+rVV10", "program": "dft", "energy_above_hull_meV_per_atom": 54}, "notes_on_the_results": {"notes": ["By their coarse meshes of k-points, the list's energies can be several meV off.", "The pairs that Cl bridges at over 140° are Cr–Cl–Cr at 4.92 Å (180°).", "This is the lowest state found from nine collinear starts. The list's distances and energies, per Cr, are from rougher runs with fewer k-points, on the structure relaxed from parallel spins. With the two compared states relaxed and with the full k-points, the best other state lies 14.9 meV per Cr higher. The list leaves out further states, from +76 up.", "The Cr ions lie on a symmetry axis and, by a rough count from the net moment, may have their d level partly filled, and no run started from a Jahn–Teller distortion that alternates from ion to ion. So r²SCAN+U+rVV10 could have missed a gap that needs such a distortion, or an order of the orbitals or charges.", "The electrons with a U may settle in several states, and this is the lowest that a search found in this cell.", "The ground state's Fermi level lies about 0.9 eV above a gap of about 0.8 eV, with 2 electrons between them for every 15 atoms, and about 1.1 eV below a gap of about 0.4 eV, with 2 holes between them for every 15 atoms. It is a half-metal, with its gap in the minority spin.", "The crystal comes out as a metal with its U, which suits insulators: a U favours moments, and an order of charges or orbitals that would open a gap can be missed."]}}